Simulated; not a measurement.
{"material": "amorphous Sn₂₉In₂₈Al₂₅Ga₁₈ oxide", "nominal_atomic_percent": {"Al": 9.45, "Ga": 6.81, "In": 10.59, "O": 62.19, "Sn": 10.96}, "how_its_cells_were_made": "The learned potential PET-MAD-S 1.6 cooled 6 melts of about 100 atoms (starting temperature 3500 to 3700 K) at 77 to 82 K/ps, with its pressure corrected to DFT's, to 45% of their starting temperature, and then to 300 K in a few ps. VASP, in r²SCAN+rVV10 without spin, then relaxed each glass's atoms and volume at 0 K. Springs kept the hot anions from pairing. So fast a quench leaves more disorder than a real glass has, and the composition may really crystallise or unmix.", "cell": "Number 1 of 6. One cell's values scatter about the glass's.", "atoms_in_the_cell": {"Al": 10, "Ga": 7, "In": 11, "O": 64, "Sn": 11}, "structure": {"method": "A learned potential's quench, last relaxed in r²SCAN+rVV10 by our DFT code.", "cubic_cell_side_angstrom": 10.848, "positions_angstrom": {"Al": [[3.51, 6.37, 7.67], [4.12, 8.58, 1.01], [2.27, 8.3, 9.31], [4.02, 10.04, 6.45], [10.67, 3.19, 8.27], [6.31, 9.52, 2.71], [4.57, 6.22, 10.29], [1.96, 4.53, 5.29], [3.06, 2.98, 2.81], [0.83, 7.08, 3.86]], "Ga": [[5.0, 0.89, 1.64], [6.8, 10.17, 5.85], [10.65, 10.43, 10.1], [1.19, 8.43, 1.03], [3.28, 6.06, 2.6], [9.1, 5.45, 2.14], [7.69, 2.53, 5.04]], "In": [[7.85, 4.49, 10.13], [10.77, 6.0, 9.33], [2.67, 0.32, 9.76], [4.45, 2.02, 5.22], [5.3, 7.47, 5.23], [0.86, 1.26, 6.0], [7.87, 1.91, 1.78], [0.35, 2.89, 0.29], [6.2, 4.46, 7.33], [8.12, 7.53, 7.56], [2.7, 9.88, 3.89]], "O": [[3.63, 2.25, 9.59], [3.87, 1.42, 2.94], [2.97, 3.28, 4.56], [0.11, 6.59, 5.51], [4.59, 3.04, 7.07], [4.91, 6.23, 3.6], [10.44, 9.37, 0.79], [8.99, 6.22, 0.16], [8.2, 6.81, 5.5], [2.01, 5.68, 3.97], [6.38, 0.25, 8.66], [6.55, 3.29, 9.06], [1.17, 9.69, 9.04], [2.75, 0.35, 5.66], [1.17, 4.11, 9.48], [10.81, 10.3, 6.69], [1.25, 7.19, 10.34], [4.09, 4.29, 2.14], [3.93, 6.79, 0.97], [6.57, 0.35, 2.5], [9.26, 9.71, 3.81], [5.01, 6.14, 6.75], [7.56, 4.05, 1.57], [0.41, 3.66, 5.24], [3.9, 5.16, 9.06], [4.12, 7.58, 9.13], [1.48, 2.93, 2.14], [10.25, 4.13, 1.64], [9.92, 2.01, 7.12], [0.38, 1.16, 3.97], [5.21, 0.15, 5.48], [8.27, 9.42, 6.68], [6.69, 8.87, 4.34], [4.54, 9.35, 2.52], [1.06, 8.69, 4.69], [6.07, 2.16, 0.71], [2.51, 5.03, 6.88], [2.15, 7.6, 7.63], [10.13, 7.02, 2.87], [9.58, 3.31, 9.75], [10.15, 7.62, 8.06], [7.62, 8.64, 1.88], [6.09, 3.17, 4.15], [7.61, 5.69, 8.32], [1.54, 10.12, 2.24], [2.75, 9.12, 0.07], [9.1, 0.04, 9.36], [9.82, 1.28, 1.43], [0.91, 1.06, 10.43], [7.65, 0.99, 6.06], [6.23, 5.91, 10.79], [5.63, 8.71, 0.14], [5.67, 8.94, 6.95], [7.88, 3.97, 6.14], [9.34, 4.64, 3.89], [1.46, 2.37, 7.67], [3.66, 8.7, 5.32], [10.31, 4.81, 7.61], [4.52, 0.22, 10.84], [7.48, 6.27, 2.76], [7.39, 8.4, 9.29], [8.76, 2.11, 3.66], [1.94, 7.49, 2.43], [3.76, 10.12, 8.24]], "Sn": [[5.57, 1.72, 9.67], [8.5, 7.87, 3.74], [9.05, 0.26, 7.44], [0.52, 8.35, 6.61], [5.55, 9.3, 8.99], [6.06, 4.73, 2.79], [10.6, 3.05, 3.37], [10.5, 10.63, 2.6], [2.91, 3.56, 8.29], [9.53, 5.15, 5.8], [7.39, 7.54, 0.24]]}}, "density": {"method": "The volume that VASP's r²SCAN+rVV10 gave after the learned potential's quench.", "known_error": "It was 4% from the measured density (root mean square) in 45 oxide glasses and dense films.", "g_per_cm3": 5.66}, "thermal_conductivity": {"method": "Calculated by the harmonic theory of Allen and Feldman, in r²SCAN+rVV10 without spin, by our plane-wave PAW DFT code. That relaxed the cell's atoms again at its volume, to 0.003 eV/Å, and found its force constants by perturbation theory, at 500 eV and Γ. They were interpolated to 4×4×4 wavevectors, with the long-ranged forces of the Born charges. A mode's diffusivity sums its couplings to the others by the heat flux, and we gave that sum's delta function a Gaussian's standard deviation of 1.1 meV, which is four spacings of the lower half of the modes. The modes have Bose–Einstein statistics, and the structure is frozen at every temperature. Anharmonicity, the long free paths of sound waves, any electrons' heat and a film's interfaces are left out.", "known_error": "It usually reads low, and it failed its check on films. For about 55 bulk oxide glasses at room temperature, it gave a median 0.8 of the measured value, and 0.65 to 1.1 for eight in ten. About a quarter of those were measured as diffusivities, which we multiplied by our own heat capacities. For 19 oxide and nitride films the median was 0.8 too, but that range was 0.5 to 1.6, and it predicted the changes between one laboratory's films no better than assuming none. In–Zn and In–Ga–Zn oxides read 0.45 to 0.75, and no oxide of Hf or Zr could be checked. Other temperatures are nearly unchecked, and the cold values can be much lower still, as Si₃N₄'s was at 100 K.", "at_300_k_w_per_m_k": 0.806, "along_x_y_and_z_at_300_k_w_per_m_k": [0.806, 0.813, 0.8], "by_temperature_w_per_m_k": {"100 K": 0.423, "150 K": 0.572, "200 K": 0.677, "250 K": 0.753, "300 K": 0.806, "400 K": 0.873, "500 K": 0.911, "600 K": 0.933}}, "dielectric_response": {"method": "Perturbation theory in r²SCAN+rVV10 by our DFT code, on a shifted 2×2×2 mesh, with the ions' part from the harmonic modes at Γ. One soft mode can dominate that part in a cell.", "known_error": "These weren't themselves checked against measurements. In 356 oxide cells both constants were a median 2% above those of a method in VASP, whose static constant erred by about 25% against measured oxides. That one was 1.6 to 1.8 times too high for five of nine films with much La or Zr, and only 0.4 to 0.6 of the four highest measured constants, those of Nb₂O₅, SrTa₂O₆, LaLuO₃ and a bismuth borate.", "electronic_dielectric_constant": 3.83, "static_dielectric_constant": 13.4, "mean_born_charges_e": {"Al": 2.83, "Ga": 2.97, "In": 3.29, "O": -2.02, "Sn": 3.98}}, "run_times": ["r²SCAN+rVV10 relaxation, perturbation theory with a field and Allen–Feldman sums in our DFT code (103 atoms): 438 s on 16 vCPUs (AMD EPYC)."]}